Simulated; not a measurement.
{"formula": "K4P21I", "space_group": "Cmcm", "property": "orbital make-up of the electronic states", "method": {"name": "r²SCAN+rVV10, with Löwdin's projections of the states", "program": "our DFT code", "known_error": "In our tests on 61 crystals, our DFT code and VASP agreed within 0.05 eV on a centre and 1 point on a share nine times in ten, but another choice of orbitals often changes a share by 10 to 60% of itself, and typically moves a centre by 0.1 eV, or by 0.3 for an early metal's d and 0.7 for a metal's p."}, "notes": ["Our DFT code projects the states on free atoms' orbitals, made orthogonal by Löwdin's method, and our own script averages over energy, so counts and shares are approximate.", "A shell's centre is the mean energy of the middle 80% of its filled states, over all its element's atoms, and its marks are the means around their 10% and 90% points. Its count includes its share of the bonds, so a formally empty shell has one too.", "Energies are from the valence-band top, and states are counted down to −17 eV. A shell may have gaps between its marks, so its centre is a mean and needn't be a level. Weight in a distant band can pull a mark far out, and the centre too.", "The shares of the highest filled and the lowest empty state are means over any states that are degenerate with them. Those within 0.3 eV can differ, since a flatter band nearby can outweigh that state.", "The rest of the states lies in shells that aren't named, such as most elements' outer s, or in no orbital, as between the atoms. Most metals' empty p shells aren't projected on, so their neighbours' counts and shares take in part of that weight.", "These states are calculated without spin–orbit coupling, which would split I 5p.", "The remaining notes are on the crystal's structure and ground state.", "The gap in r²SCAN+rVV10 is typically 20 to 30% too narrow, by our tests."], "values": {"filled_shells": {"K 3p": {"electrons_per_atom": 6.0, "centre_eV": -13.84, "lower_mark_eV": -13.9, "upper_mark_eV": -13.8}, "P 3p": {"electrons_per_atom": 3.4, "centre_eV": null, "lower_mark_eV": null, "upper_mark_eV": -0.8}, "I 5p": {"electrons_per_atom": 5.7, "centre_eV": -1.9, "lower_mark_eV": -2.2, "upper_mark_eV": -1.4}}, "shares_within_0.3_eV_of_the_valence_band_top_percent": {"P 3p": 93, "the rest": 6}, "shares_within_0.3_eV_of_the_conduction_band_bottom_percent": {"P 3p": 78, "the rest": 22}, "shares_of_the_highest_filled_state_percent": {"P 3p": 94, "I 5p": 1, "the rest": 6}, "shares_of_the_lowest_empty_state_percent": {"P 3p": 77, "the rest": 23}}, "structure": {"cell": {"a": 21.839, "b": 12.762, "c": 9.739}, "sites": [["K", "8e", 0.1209, 0, 0], ["K", "8g", 0.0866, 0.3347, 0.25], ["P", "4c", 0, 0.5352, 0.25], ["P", "8f", 0, 0.3543, 0.5843], ["P", "8g", 0.1749, 0.5495, 0.25], ["P", "8g", 0.2193, 0.2261, 0.25], ["P", "8g", 0.227, 0.0582, 0.25], ["P", "16h", 0.0745, 0.2423, 0.6337], ["P", "16h", 0.1509, 0.3433, 0.5743], ["P", "16h", 0.2208, 0.2172, 0.583], ["I", "4c", 0, 0.0939, 0.25]], "relaxed_in": "r²SCAN+rVV10", "starting_structure": "a measured one from the Crystallography Open Database"}, "ground_state": {"method": "r²SCAN+rVV10", "program": "our DFT code", "energy_above_hull_meV_per_atom": 0, "magnetic_order": "none"}, "notes_on_the_results": {"notes": ["Part of P 3p lies far down, among the s bands, which pull its lower mark down to −9.9 eV, and can pull its centre too, which comes out at −3.72 eV, so neither is given as a value.", "The highest energy at which K 3p holds most of the states is −13.69 eV, with no empty range between that and the next filled states."]}, "run_times": {"this_property": ["Our DFT code, r²SCAN+rVV10 single point with density of states (52 atoms, 3×3×3 k-mesh, 150-point k-mesh for the density of states): 2.6 min on 16 vCPUs (AMD EPYC)."]}}